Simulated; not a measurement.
{"formula": "SrAu5In", "space_group": "I-4m2", "property": "Bader charges", "method": {"name": "r²SCAN, with Bader's analysis of the density", "program": "our DFT code", "known_error": "In our tests on over 100 crystals, our DFT code's and VASP's mean charges of an element differed by 0.01 e in the median, and by about 0.3 e at most, in perchlorates, where our DFT code's match a calculation with all the electrons."}, "notes": ["Sites are numbered by element in the order of the structure's list, and are given only where an element's atoms differ by 0.05 e or more.", "A Bader charge is not an oxidation state: in a salt it's usually smaller, and in an alloy it also counts how the atoms share the space.", "Our own script averages the atoms' charges, and gives any maximum of the density on a bond between two like atoms of a non-metal or metalloid to those atoms.", "Electrons between the atoms, as in an electride, count as an atom's unless the density has a maximum there.", "The values leave out spin–orbit coupling."], "values": {"mean_charges_e": {"Sr": 1.47, "Au": -0.46, "In": 0.83}, "charges_of_unlike_sites_e": {"Au1": -0.31, "Au2": -0.5}, "mean_basin_volumes_Å3": {"Sr": 17.5, "Au": 22.2, "In": 16.7}}, "structure": {"cell": {"a": 7.281, "c": 5.483}, "sites": [["Sr", "2a", 0, 0, 0], ["Au", "2c", 0, 0.5, 0.25], ["Au", "8g", 0.3068, 0.3068, 0], ["In", "2d", 0, 0.5, 0.75]], "relaxed_in": "r²SCAN", "starting_structure": "a calculated one from the Materials Project"}, "ground_state": {"method": "r²SCAN", "program": "our DFT code", "energy_above_hull_meV_per_atom": 0, "magnetic_order": "none"}, "run_times": {"this_property": ["Our DFT code, r²SCAN single point with Bader charges (7 atoms, 9×9×9 k-mesh): 32 s on 4 vCPUs (AMD EPYC)."]}}